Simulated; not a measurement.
{"material": "amorphous Al₇₅Ti₂₅ oxide", "nominal_atomic_percent": {"Al": 28.57, "O": 61.9, "Ti": 9.52}, "how_its_cells_were_made": "The learned potential PET-MAD-S 1.6 cooled 6 melts of about 98 atoms (starting temperature 3100 to 3800 K) at 69 to 84 K/ps, with its pressure corrected to DFT's, to 45% of their starting temperature, and then to 300 K in a few ps. VASP, in r²SCAN+rVV10 without spin, then relaxed each glass's atoms and volume at 0 K. Springs kept the hot anions from pairing. So fast a quench leaves more disorder than a real glass has, and the composition may really crystallise or unmix.", "cell": "Number 3 of 6. One cell's values scatter about the glass's.", "atoms_in_the_cell": {"Al": 28, "O": 60, "Ti": 9}, "structure": {"method": "A learned potential's quench, last relaxed in r²SCAN+rVV10 by our DFT code.", "cubic_cell_side_angstrom": 10.08, "positions_angstrom": {"Al": [[0.19, 6.24, 2.19], [2.51, 2.84, 8.42], [9.82, 2.47, 6.98], [9.29, 0.03, 5.41], [0.47, 0.26, 8.56], [3.52, 0.1, 0.11], [6.54, 3.56, 7.66], [4.02, 7.42, 1.61], [8.62, 1.4, 2.57], [9.65, 7.28, 9.73], [7.57, 0.9, 7.82], [2.32, 9.74, 6.18], [3.88, 2.42, 5.79], [6.61, 3.82, 2.29], [6.03, 4.77, 5.18], [1.37, 4.3, 6.03], [1.33, 1.72, 4.17], [7.03, 2.13, 5.09], [5.15, 2.55, 9.63], [1.0, 4.92, 9.96], [7.55, 5.78, 9.87], [5.42, 7.39, 5.05], [5.7, 9.78, 2.7], [8.64, 2.93, 10.07], [7.06, 6.91, 2.27], [4.21, 5.44, 9.31], [8.68, 5.24, 7.31], [5.31, 9.85, 5.85]], "O": [[1.0, 0.24, 5.16], [6.74, 0.64, 6.19], [2.87, 8.14, 5.73], [5.61, 8.26, 6.63], [6.97, 5.05, 6.72], [8.52, 6.59, 8.47], [1.13, 1.82, 8.0], [9.62, 0.35, 1.51], [2.76, 2.96, 1.79], [8.78, 8.5, 5.27], [7.27, 0.14, 1.93], [3.76, 6.83, 8.27], [9.44, 5.61, 0.48], [0.59, 2.8, 5.44], [2.21, 4.76, 4.29], [8.68, 6.41, 2.82], [1.48, 5.18, 1.66], [3.09, 2.14, 4.25], [2.94, 8.64, 0.97], [2.55, 4.39, 9.26], [0.34, 3.18, 0.19], [1.78, 0.48, 2.7], [2.83, 3.39, 6.76], [5.52, 3.08, 5.96], [8.45, 1.17, 4.32], [1.13, 6.61, 9.05], [1.67, 9.2, 7.73], [5.63, 8.03, 1.99], [3.82, 0.65, 6.26], [0.09, 4.17, 7.56], [6.82, 6.71, 4.2], [3.97, 5.78, 0.96], [9.74, 9.03, 9.43], [4.75, 4.03, 3.12], [5.51, 2.8, 1.22], [5.22, 9.02, 4.29], [4.55, 9.26, 9.11], [7.07, 3.74, 4.07], [3.35, 6.77, 3.12], [4.42, 0.52, 1.67], [6.8, 5.36, 1.43], [0.23, 2.38, 2.88], [8.01, 2.67, 6.75], [8.03, 2.83, 1.65], [1.66, 0.53, 0.09], [7.92, 7.75, 0.7], [0.44, 7.73, 1.34], [1.76, 6.0, 6.43], [5.08, 4.05, 8.7], [7.78, 4.12, 9.06], [0.72, 6.97, 3.89], [9.34, 5.59, 5.7], [4.64, 5.87, 5.3], [5.71, 1.4, 3.75], [3.63, 1.76, 9.32], [6.29, 1.93, 8.5], [7.15, 9.41, 8.77], [8.68, 1.31, 9.34], [5.93, 6.5, 9.33], [9.3, 0.55, 7.1]], "Ti": [[2.17, 7.28, 7.7], [4.35, 2.14, 2.7], [8.15, 9.58, 0.33], [5.73, 8.13, 8.49], [2.34, 6.65, 4.7], [8.85, 6.87, 4.61], [1.2, 9.35, 1.47], [1.24, 2.07, 1.4], [3.12, 4.86, 2.58]]}}, "density": {"method": "The volume that VASP's r²SCAN+rVV10 gave after the learned potential's quench.", "known_error": "It was 4% from the measured density (root mean square) in 45 oxide glasses and dense films.", "g_per_cm3": 3.48}, "thermal_conductivity": {"method": "Calculated by the harmonic theory of Allen and Feldman, in r²SCAN+rVV10 without spin, by our plane-wave PAW DFT code. That relaxed the cell's atoms again at its volume, to 0.003 eV/Å, and found its force constants by perturbation theory, at 500 eV and Γ. They were interpolated to 4×4×4 wavevectors, with the long-ranged forces of the Born charges. A mode's diffusivity sums its couplings to the others by the heat flux, and we gave that sum's delta function a Gaussian's standard deviation of 1.5 meV, which is four spacings of the lower half of the modes. The modes have Bose–Einstein statistics, and the structure is frozen at every temperature. Anharmonicity, the long free paths of sound waves, any electrons' heat and a film's interfaces are left out.", "known_error": "It usually reads low, and it failed its check on films. For about 55 bulk oxide glasses at room temperature, it gave a median 0.8 of the measured value, and 0.65 to 1.1 for eight in ten. About a quarter of those were measured as diffusivities, which we multiplied by our own heat capacities. For 19 oxide and nitride films the median was 0.8 too, but that range was 0.5 to 1.6, and it predicted the changes between one laboratory's films no better than assuming none. In–Zn and In–Ga–Zn oxides read 0.45 to 0.75, and no oxide of Hf or Zr could be checked. Other temperatures are nearly unchecked, and the cold values can be much lower still, as Si₃N₄'s was at 100 K.", "at_300_k_w_per_m_k": 1.47, "along_x_y_and_z_at_300_k_w_per_m_k": [1.43, 1.54, 1.43], "by_temperature_w_per_m_k": {"100 K": 0.544, "150 K": 0.878, "200 K": 1.14, "250 K": 1.33, "300 K": 1.47, "400 K": 1.65, "500 K": 1.75, "600 K": 1.81}}, "dielectric_response": {"method": "Perturbation theory in r²SCAN+rVV10 by our DFT code, on a shifted 2×2×2 mesh, with the ions' part from the harmonic modes at Γ. One soft mode can dominate that part in a cell.", "known_error": "These weren't themselves checked against measurements. In 356 oxide cells both constants were a median 2% above those of a method in VASP, whose static constant erred by about 25% against measured oxides. That one was 1.6 to 1.8 times too high for five of nine films with much La or Zr, and only 0.4 to 0.6 of the four highest measured constants, those of Nb₂O₅, SrTa₂O₆, LaLuO₃ and a bismuth borate.", "electronic_dielectric_constant": 3.5, "static_dielectric_constant": 13.5, "mean_born_charges_e": {"Al": 3.02, "O": -2.05, "Ti": 4.28}}, "run_times": ["r²SCAN+rVV10 relaxation, perturbation theory with a field and Allen–Feldman sums in our DFT code (97 atoms): 320 s on 16 vCPUs (AMD EPYC)."]}